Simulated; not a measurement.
{"formula": "La6Se5S", "space_group": "C2/m", "property": "electric field gradients and quadrupole couplings", "method": {"name": "r²SCAN+rVV10", "program": "dft", "known_error": "In our tests on 74 crystals, 83 quadrupole couplings of various elements lay typically 10% from the measured ones, and within 25% four times in five, though small ones can be far off."}, "notes": ["The gradients are for atoms at rest. Vzz is the tensor's principal value of largest size. A coupling is the size of eQVzz/h, for the isotope's tabulated quadrupole moment Q (Stone, IAEA, INDC(NDS)-0833, 2021). A site's number counts its element's sites in the structure's order."], "caution": "Some of these results are doubtful; see the notes after them.", "structure": {"cell": {"a": 7.409, "b": 12.82, "c": 7.403, "beta": 109.49}, "sites": [["La", "4i", 0.2568, 0, 0.7433], ["La", "8j", 0.2423, 0.3379, 0.7412], ["Se", "2a", 0, 0, 0], ["Se", "4g", 0, 0.3298, 0], ["Se", "4h", 0, 0.1662, 0.5], ["S", "2d", 0, 0.5, 0.5]], "relaxed_in": "r²SCAN+rVV10", "starting_structure": "a calculated one from the Alexandria database"}, "values": {"sites": {"La1": {"Vzz_1e21_V_per_m2": 0.34, "asymmetry": 0.18, "Vzz_axis": "along its bonds to S and Se", "isotope": "139La", "quadrupole_coupling_size_MHz": 1.71, "highest_NQR_line_MHz": 0.365}, "La2": {"Vzz_1e21_V_per_m2": -0.08, "asymmetry": 0.32, "Vzz_axis": "at 86° to its shortest bond (to S)", "isotope": "139La", "quadrupole_coupling_size_MHz": 0.389, "highest_NQR_line_MHz": 0.082}, "Se1": {"Vzz_1e21_V_per_m2": 2.01, "asymmetry": 0.18}, "Se2": {"Vzz_1e21_V_per_m2": -0.93, "asymmetry": 0.35}, "Se3": {"Vzz_1e21_V_per_m2": -0.1, "asymmetry": 0.57}, "S": {"Vzz_1e21_V_per_m2": 0.24, "asymmetry": 0.16, "isotope": "33S", "quadrupole_coupling_size_MHz": 0.395, "highest_NQR_line_MHz": 0.198}}}, "ground_state": {"method": "r²SCAN+rVV10", "program": "dft", "energy_above_hull_meV_per_atom": 3, "magnetic_order": "none"}, "notes_on_the_results": {"notes": ["At La1, a coarser mesh of k-points changes the gradient by 11%.", "At La2, a coarser mesh of k-points changes the gradient by 40%.", "At Se1, Se2, Se3 and S, a coarser mesh of k-points may change the gradient by up to a quarter, or by 0.04 × 10²¹ V/m² where it is small."]}, "run_times": {"this_property": ["r²SCAN+rVV10 single point with electric field gradients, 2 runs (12 atoms): 19 s (288 k-points) and 33 s (576 k-points) on 16 vCPUs (AMD EPYC)."]}}